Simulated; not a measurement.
{"formula": "Tl2Cr2GeTe6", "space_group": "C2/m", "property": "Bader charges", "method": {"name": "r²SCAN+rVV10, with Bader's analysis of the density", "program": "our DFT code", "known_error": "In our tests on over 100 crystals, our DFT code's and VASP's mean charges of an element differed by 0.01 e in the median, and by about 0.3 e at most, in perchlorates, where our DFT code's match a calculation with all the electrons."}, "notes": ["A Bader charge is not an oxidation state: in a salt it's usually smaller, and in an alloy it also counts how the atoms share the space.", "Our own script averages the atoms' charges, and gives any maximum of the density on a bond between two like atoms of a non-metal or metalloid to those atoms.", "Electrons between the atoms, as in an electride, count as an atom's unless the density has a maximum there.", "The values leave out spin–orbit coupling.", "The remaining notes are on the crystal's structure and ground state.", "r²SCAN+rVV10 can give a metal moments that are too large, or that the real one lacks, and can choose the wrong order."], "values": {"mean_charges_e": {"Tl": 0.46, "Cr": 1.0, "Ge": 0.47, "Te": -0.56}, "mean_basin_volumes_Å3": {"Tl": 29.6, "Cr": 12.4, "Ge": 18.0, "Te": 36.7}}, "structure": {"cell": {"a": 7.034, "b": 12.278, "c": 7.858, "beta": 107.35}, "sites": [["Tl", "4g", 0, 0.1599, 0], ["Cr", "4h", 0, 0.3295, 0.5], ["Ge", "2c", 0, 0, 0.5], ["Te", "4i", 0.2871, 0, 0.3057], ["Te", "8j", 0.2384, 0.1711, 0.6992]], "relaxed_in": "r²SCAN+rVV10", "starting_structure": "a calculated one from the Alexandria database"}, "ground_state": {"method": "r²SCAN+rVV10", "program": "our DFT code", "energy_above_hull_meV_per_atom": 45, "magnetic_order": "antiferromagnetic"}, "run_times": {"this_property": ["Our DFT code, r²SCAN+rVV10 single point with Bader charges (22 atoms, 147 k-points, spin-polarised): 2.8 min on 16 vCPUs (Intel Xeon)."]}}